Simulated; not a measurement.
{"formula": "Li5CoF8", "space_group": "Cmmm", "property": "band gap", "method": {"name": "HSE06, without phonons or spin–orbit coupling, but for the values that name the coupling", "program": "dft", "known_error": "In our tests on eight compounds of Cr, Fe, Co or Ni without moments, HSE06's gap was always wider than the measured one, by 0.5 to 2.3 eV, about as much as it lay above plain r²SCAN's."}, "notes": ["If this gap lies between the filled and the empty d levels of Co, HSE06 may overstate it, since in pyrite it sets such levels over 1 eV farther apart than GW does (Zhang and Jiang, 2021, Front. Chem. 9, 747972).", "Coordinates of k are in the reciprocal axes of the conventional cell."], "structure": {"cell": {"a": 5.677, "b": 8.097, "c": 5.759}, "sites": [["Li", "2a", 0, 0, 0], ["Li", "8m", 0.25, 0.25, 0.2304], ["Co", "2d", 0, 0, 0.5], ["F", "4i", 0, 0.2364, 0], ["F", "4j", 0, 0.2274, 0.5], ["F", "8o", 0.2229, 0, 0.2688]], "relaxed_in": "r²SCAN+U (U = 2.3 eV on Co)", "starting_structure": "a calculated one, made by putting other elements into a structure from the Materials Project or the Crystallography Open Database and relaxing it with the learned potential PET-OMat"}, "values": {"band_gap_eV": 5.46, "gap_type": "indirect", "valence_top_at": "zone-boundary point k = (0.5, 0.5, 0)", "conduction_bottom_at": "zone-boundary point k = (0, 1, 0)", "least_direct_gap_eV": 5.51, "least_direct_gap_at": "zone-boundary point k = (0.5, 0.5, 0.5)", "band_gap_with_spin_orbit_eV": 5.44}, "ground_state": {"method": "r²SCAN+U", "program": "dft", "energy_above_hull_meV_per_atom": 30, "band_gap_eV": 3.86, "magnetic_order": "none"}, "notes_on_the_results": {"notes": ["The gap with spin–orbit coupling is HSE06's, less the 0.02 eV that the coupling takes from the gap in r²SCAN on this structure."]}, "run_times": {"this_property": ["HSE06 single point with band energies (14 atoms, 48 k-points, bands at 5 k-points): 15 s on 16 vCPUs (Intel Xeon).", "r²SCAN single point, 2 runs (14 atoms): 9 s (72 k-points) and 16 s (300 k-points) on 4 vCPUs (Intel Xeon).", "r²SCAN single point with band energies, 2 runs (14 atoms, 72 k-points): 10 s (bands at 27 k-points) and 16 s (bands at 92 k-points) on 4 vCPUs (Intel Xeon).", "r²SCAN+SOC single point with band energies (14 atoms, 72 k-points, with a search for the band edges over many further k-points): 10 s on 16 vCPUs (Intel Xeon).", "Together these used 10 vCPU-minutes.", "Of these, the runs added for a hybrid functional (methods run: HSE06) used 4.0 vCPU-minutes.", "Of these, the runs added for a study of the band edges with spin–orbit coupling (methods run: r²SCAN, r²SCAN+SOC) used 6.1 vCPU-minutes.", "A calculation may also rest on runs that weren't added for it."]}}